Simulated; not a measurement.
{"material": "amorphous Al₄₇Si₂₉P₁₅Li₉ oxide", "family": "silicate glasses and oxynitrides", "design": {"base": "Al", "second": "P", "second_percent": 15, "third": "Si", "third_percent": 29, "fourth": "Li", "fourth_percent": 9, "nitrogen": 0}, "nominal_atomic_percent": {"Al": 17.38, "Li": 3.33, "O": 63.03, "P": 5.55, "Si": 10.72}, "method": "One cell of this glass, which learned potentials quenched from the melt and DFT then relaxed. One cell's values scatter about the glass's. Springs kept the hot anions from pairing. So fast a quench leaves more disorder than a real glass has, and the composition may really crystallise or unmix. VASP then calculated the cells in r²SCAN+rVV10 at one k-point, without spin. A cell counts as relaxed if no force is over 0.15 eV/Å. A learned potential proposes how the ions follow a strain or a field, and directions in which it slides are pinned. That can leave one cell's modulus a fifth too high. The moduli are Voigt's averages, an upper bound. Neighbours are counted within 1.32 times the cation's usual distance to its three nearest anions, and their means are over the cations. The mean bond length averages each kind of bond's median. The formation energy is from the elements' crystals and molecules, whose runs had their own cutoff and k-meshes, with no correction. The electrons' responses are plain r²SCAN's. The spectrum is of independent electrons on a finer mesh, with the empty bands raised by HSE06's shift. Tauc's line is fitted where α is 30,000 to 200,000 per cm, and no gap is given where it ends well below the cells' lowest transitions. The index is at 633 nm, from ε∞ in a finite field, with that spectrum's dispersion.", "check_against_measurements": {"summary": "Against measurements on dense films and bulk glasses of oxides and oxynitrides, this method's mean error, and its root-mean-square error in a change, were: density 1% low and 5% (45 cases); Young's modulus 18% low and 21% (29 cases); index 1% high and 3% (34 cases); dielectric constant κ 3% low and 37% (76 cases); Tauc gap 13% low and 23% (31 cases, and 1 with no value). Over amorphous materials of all sorts, they were 1% high and 2% for 50 bond lengths, and 1% high and 13% for 53 coordination numbers. No formation energy or thermal conductivity was compared.", "properties": {"density": {"bar": "met", "least_change_taken_as_resolved": "12%"}, "Young's modulus": {"bar": "missed, with an error in a change of 21% (23% among films), against a bar of 11% and 64% for predicting no change", "least_change_taken_as_resolved": "26%"}, "refractive index": {"bar": "missed, with an error in a change of 4.1% among films, against a bar of 3.5% and 19% for predicting no change", "least_change_taken_as_resolved": "7%"}, "dielectric constant κ": {"bar": "missed, with an error in a change of 37% (45% among films), against a bar of 15% and 90% for predicting no change", "least_change_taken_as_resolved": "45%"}, "Tauc gap": {"bar": "missed, with an error in a change of 23%, against a bar of 9% and 39% for predicting no change", "least_change_taken_as_resolved": "26%"}, "mean bond length": {"bar": "missed, with an error in a change of 2.7% among films, against a bar of 2% and 22% for predicting no change", "least_change_taken_as_resolved": "4%"}, "mean coordination number": {"bar": "missed, with an error in a change of 13% (15% among films), against a bar of 10% and 69% for predicting no change", "least_change_taken_as_resolved": "17%"}}}, "atoms_in_the_cell": {"Al": 18, "Li": 3, "O": 63, "P": 5, "Si": 11}, "density_g_per_cm3": 2.34, "youngs_modulus_gpa": 61.241, "mean_coordination": 4.081, "mean_bond_length_angstrom": 1.724, "formation_energy_ev_per_atom": -2.932, "bulk_modulus_gpa": 41.883, "shear_modulus_gpa": 24.374, "failures": [], "structure_from_the_learned_potential": {"cubic_cell_side_angstrom": 11.188, "positions_angstrom": {"Al": [[5.712, 4.247, 2.996], [1.868, 7.988, 9.625], [2.975, 2.882, 2.835], [6.666, 9.084, 8.946], [6.913, 8.286, 5.881], [0.112, 3.636, 4.179], [4.093, 10.681, 2.914], [9.949, 5.066, 6.521], [9.971, 3.222, 1.869], [9.063, 8.029, 7.941], [8.613, 9.993, 0.288], [6.3, 5.258, 7.575], [3.914, 9.3, 5.616], [4.384, 3.717, 0.14], [1.417, 3.244, 0.124], [8.251, 1.014, 9.475], [9.229, 1.413, 4.487], [2.048, 10.666, 10.004]], "Li": [[6.068, 2.639, 8.855], [6.071, 11.1, 0.013], [3.428, 5.841, 3.382]], "O": [[10.972, 6.875, 1.41], [6.292, 2.665, 3.597], [9.631, 8.65, 0.103], [6.588, 3.586, 7.087], [5.841, 11.171, 3.479], [9.236, 6.096, 10.721], [0.723, 9.908, 6.083], [6.934, 6.346, 6.297], [3.431, 7.785, 6.527], [3.761, 10.6, 6.812], [0.111, 4.414, 5.682], [6.72, 5.301, 4.012], [4.807, 1.461, 5.512], [8.426, 0.211, 3.568], [1.391, 2.88, 3.362], [5.547, 8.956, 5.255], [1.873, 2.813, 9.712], [7.373, 9.865, 1.55], [5.379, 7.995, 8.13], [9.899, 1.401, 9.721], [5.445, 9.506, 10.22], [9.076, 3.698, 7.359], [7.062, 5.306, 9.145], [4.043, 4.074, 3.463], [10.681, 1.002, 5.289], [4.616, 5.732, 7.501], [0.411, 7.283, 10.111], [9.872, 2.707, 3.516], [5.848, 3.5, 1.129], [4.496, 2.917, 9.811], [1.529, 9.488, 8.718], [2.759, 9.138, 10.751], [10.812, 4.699, 2.533], [9.517, 0.224, 0.779], [3.33, 0.567, 9.788], [3.125, 7.076, 8.903], [7.877, 7.795, 9.39], [7.901, 7.547, 4.547], [4.52, 7.731, 0.778], [0.509, 0.423, 7.712], [7.115, 2.069, 10.378], [5.261, 5.888, 2.154], [3.275, 9.769, 4.059], [7.7, 1.59, 7.917], [8.438, 3.347, 1.145], [6.88, 1.115, 1.472], [2.965, 3.121, 1.024], [2.128, 1.092, 5.621], [7.648, 8.987, 7.303], [1.814, 5.972, 2.593], [8.085, 2.187, 5.581], [10.209, 9.279, 8.172], [4.463, 5.45, 11.01], [0.936, 4.901, 0.444], [3.508, 2.015, 7.635], [4.357, 10.332, 1.239], [0.773, 0.111, 10.916], [11.108, 2.391, 0.708], [9.669, 6.529, 7.412], [8.92, 5.269, 5.066], [3.905, 1.334, 3.057], [6.693, 6.595, 0.216], [7.755, 10.511, 9.883]], "P": [[5.247, 6.38, 0.74], [0.64, 5.636, 1.769], [7.932, 2.781, 6.956], [7.668, 6.068, 4.878], [4.131, 7.177, 7.74]], "Si": [[4.31, 9.203, 0.111], [7.261, 11.121, 2.55], [3.22, 2.075, 9.22], [0.342, 9.969, 7.681], [3.548, 0.942, 6.421], [7.141, 2.531, 0.74], [10.354, 7.26, 11.116], [10.628, 0.965, 11.075], [0.732, 0.405, 6.044], [7.746, 6.347, 10.137], [5.292, 1.522, 3.996]]}}, "structure_relaxed_by_dft": {"cubic_cell_side_angstrom": 11.197, "positions_angstrom": {"Al": [[5.724, 4.255, 2.995], [1.872, 8.004, 9.641], [2.971, 2.884, 2.826], [6.665, 9.089, 8.941], [6.914, 8.277, 5.878], [0.111, 3.642, 4.177], [4.093, 10.697, 2.911], [9.96, 5.065, 6.541], [9.987, 3.221, 1.873], [9.064, 8.039, 7.951], [8.613, 9.999, 0.287], [6.298, 5.261, 7.577], [3.922, 9.303, 5.606], [4.39, 3.723, 0.141], [1.414, 3.253, 0.117], [8.254, 1.014, 9.484], [9.234, 1.413, 4.489], [2.055, 10.672, 10.036]], "Li": [[6.078, 2.623, 8.852], [6.063, 11.129, 0.011], [3.432, 5.835, 3.4]], "O": [[10.974, 6.873, 1.415], [6.304, 2.672, 3.593], [9.637, 8.66, 0.102], [6.605, 3.595, 7.075], [5.834, 11.188, 3.478], [9.242, 6.104, 10.732], [0.744, 9.912, 6.102], [6.914, 6.343, 6.286], [3.451, 7.79, 6.523], [3.779, 10.603, 6.806], [0.104, 4.402, 5.691], [6.748, 5.301, 3.993], [4.802, 1.472, 5.506], [8.421, 0.211, 3.575], [1.389, 2.887, 3.358], [5.555, 8.954, 5.243], [1.873, 2.816, 9.717], [7.371, 9.873, 1.547], [5.391, 7.995, 8.131], [9.904, 1.403, 9.725], [5.447, 9.518, 10.212], [9.087, 3.69, 7.364], [7.066, 5.314, 9.144], [4.055, 4.06, 3.457], [10.684, 0.971, 5.278], [4.615, 5.738, 7.52], [0.418, 7.29, 10.131], [9.882, 2.706, 3.52], [5.855, 3.507, 1.131], [4.502, 2.921, 9.82], [1.522, 9.511, 8.747], [2.765, 9.146, 10.77], [10.824, 4.698, 2.538], [9.513, 0.23, 0.773], [3.332, 0.568, 9.808], [3.13, 7.114, 8.9], [7.878, 7.804, 9.399], [7.913, 7.539, 4.553], [4.555, 7.744, 0.772], [0.494, 0.436, 7.714], [7.115, 2.06, 10.393], [5.266, 5.895, 2.157], [3.272, 9.792, 4.062], [7.699, 1.606, 7.932], [8.451, 3.338, 1.149], [6.876, 1.113, 1.477], [2.966, 3.125, 1.017], [2.127, 1.092, 5.63], [7.651, 8.983, 7.3], [1.809, 5.984, 2.6], [8.1, 2.176, 5.595], [10.213, 9.289, 8.175], [4.468, 5.459, 11.028], [0.942, 4.906, 0.457], [3.511, 2.0, 7.645], [4.371, 10.35, 1.236], [0.773, 0.115, 10.933], [11.115, 2.398, 0.703], [9.654, 6.53, 7.424], [8.913, 5.256, 5.098], [3.902, 1.34, 3.048], [6.702, 6.587, 0.22], [7.762, 10.517, 9.887]], "P": [[5.258, 6.387, 0.745], [0.639, 5.642, 1.777], [7.941, 2.781, 6.962], [7.674, 6.063, 4.882], [4.138, 7.187, 7.743]], "Si": [[4.322, 9.214, 0.108], [7.256, 11.126, 2.554], [3.225, 2.077, 9.23], [0.344, 9.985, 7.697], [3.552, 0.939, 6.421], [7.146, 2.531, 0.747], [10.361, 7.268, 11.131], [10.634, 0.971, 11.083], [0.73, 0.4, 6.046], [7.752, 6.352, 10.144], [5.291, 1.537, 3.99]]}}, "run_times": ["melt and quench on the learned potential PET-MAD-S 1.6 (with VASP's single points, to correct its pressure), 6 runs (99 to 102 atoms): 6,305 to 7,341 s each on 4 vCPUs (AMD EPYC).", "r²SCAN+rVV10 relaxation in VASP, 6 runs (99 to 102 atoms): 190 to 587 s each on 16 vCPUs (AMD EPYC, Intel Xeon).", "r²SCAN response to a field in VASP, 4 runs (99 to 102 atoms): 550 to 1,337 s each on 16 vCPUs (AMD EPYC, Intel Xeon).", "r²SCAN+rVV10 force constants in VASP, 4 runs (99 to 102 atoms): 336 to 661 s each on 16 vCPUs (AMD EPYC, Intel Xeon).", "r²SCAN+rVV10 elastic constants in VASP, 6 runs (99 to 102 atoms): 621 to 1,635 s each on 16 vCPUs (AMD EPYC).", "HSE06 levels in VASP, 4 runs (99 to 102 atoms): 88 to 103 s each on 16 vCPUs (AMD EPYC, Intel Xeon).", "r²SCAN optical spectrum in VASP, 4 runs (99 to 102 atoms): 363 to 835 s each on 16 vCPUs (AMD EPYC, Intel Xeon).", "r²SCAN response to a field in VASP (again, by damped steps, as the Born charges had missed their sum rule) (100 atoms): 1,890 s on 16 vCPUs (AMD EPYC)."]}